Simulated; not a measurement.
{"material": "I4/mcm Hf₂Ge(112) on Pm-3m VIr₃(111)", "family": "joints between two conductors", "design": {"substrate": "VIr3", "film": "Hf2Ge", "fit": 1}, "method": "One abrupt interface between two stoichiometric slabs in vacuum, at 0 K, with the film strained to the substrate. Each crystal was relaxed beforehand in r²SCAN+rVV10 in VASP. The learned potential PET-MAD ranked its faces and endings, and with D3 chose the arrangement, and but for a ferromagnet set the film's thinning and inner displacements and each slab's far face, which DFT holds as they are. r²SCAN+rVV10 in our DFT code (PAW, 480 eV, dipole correction) relaxed up to 6 Å on each side of the interface, and the same atoms of each slab alone, for up to three pairs of endings. The values are those of the pair with the highest work of separation less what its two cuts cost in the potential.", "check_against_measurements": {"summary": "The works were compared with published values for 30 pairs. The 6 pairs of solid elements, whose values rest on estimated surface energies, were 0.27 J/m² off (root mean square), but the 24 of a metal on a carbide, nitride or boride, mostly measured as liquid drops and then raised by 28% (the median by which the solid metals' calculated surface energies exceed their liquids' measured surface tensions), were 1.3 J/m² too high on average, and their differences hardly beat predicting none (1.15 against 1.26 J/m²). The work functions of 41 faces, nearly all of elements, were 0.31 eV off, and 0.11 eV too low on average. Works between other compounds, and the distance, are unchecked. About a fifth of the library was added after this comparison: most of its magnets, ordered alloys and semimetals, every crystal of over 24 atoms, and those with Pr, Nd or a noble gas.", "properties": {"work of separation": {"bar": "missed, with an error in a change of 1.18 J/m², against a bar of 0.45 and 1.44 for predicting no change", "least_change_taken_as_resolved": "1.45 J/m²"}, "contact potential": {"bar": "missed, with an error in a change of 0.41 eV, against a bar of 0.30 and 0.82 for predicting no change", "least_change_taken_as_resolved": "0.45 eV"}}}, "known_limit": "Where a line on other endings gives only their values, their warnings weren't printed. Such an ending may have a field, charge in its bands, next to no gap or rearranged atoms, as about half of those in a test of junctions did.", "warnings": ["Nothing tests whether the two crystals would react, or whether this interface could be grown. Other faces, endings or oxygen contents can give very different values."], "substrate": {"formula": "VIr3", "space_group": "Pm-3m", "lattice_lengths_A": [3.8, 3.8, 3.8], "face": "(111)", "cells_in_the_ending": 1, "outer_planes_before_relaxing": "VIr₃, VIr₃ at 2.2 Å", "bare_work_function_eV": 5.48}, "film": {"formula": "Hf2Ge", "space_group": "I4/mcm", "lattice_lengths_A": [6.576, 6.576, 5.258], "face": "(112)", "cells_in_the_ending": 1, "outer_planes_before_relaxing": "Hf, Hf₂Ge₂ at 0.7 Å, Hf at 1.4 Å, Hf at 2.3 Å", "bare_work_function_eV": 3.71}, "fit": "1 cell of Hf₂Ge(112) on 2 of VIr₃(111), with [11-1] along [10-1], in 50.0 Å² and 84 atoms; the film is strained by +0.6% and +0.1% in the plane and +0.0% along its normal", "values": {"work_of_separation_J_per_m2": 4.53, "shortest_distance_across_A": 2.56, "contact_potential_eV": -1.77}, "standard_errors": {}, "definitions": {"work_of_separation_J_per_m2": "The energy to part the interface into two relaxed slabs, with the film still strained.", "shortest_distance_across_A": "The shortest distance between an atom of the substrate and one of the film.", "contact_potential_eV": "The film's work function less the substrate's, on the bare faces that join."}, "search": ["the learned potential PET-MAD, with D3's dispersion, relaxed 30 placings of 3 pairs of endings, and has a work of separation of 4.58 J/m² for this one", "VIr₃ ends, before relaxing and in one cell of its face, in VIr₃, VIr₃ at 2.2 Å", "Hf₂Ge ends, before relaxing and in one cell of its face, in Hf, Hf₂Ge₂ at 0.7 Å, Hf at 1.4 Å, Hf at 2.3 Å"], "other_endings": ["in the same DFT with Hf₂Ge ending in Hf₂Ge₂, Hf at 0.7 Å, Hf at 1.6 Å, Hf₂Ge₂ at 2.3 Å, which ranks 0.40 J/m² behind: contact potential −1.71 eV and work of separation 4.27 J/m²", "in the same DFT with Hf₂Ge ending in Hf, Hf at 0.9 Å, Hf₂Ge₂ at 1.6 Å, Hf at 2.3 Å, which ranks 0.44 J/m² behind: contact potential −2.24 eV and work of separation 4.23 J/m²"], "bonding": "shortest distance across 2.56 Å (Ge–Ir, the film's atom first); contacts within 1.17 times their covalent radii and 0.7 Å of both atoms' shortest: Ge–Ir 8.0 per nm² at 2.56–2.59 Å, Hf–Ir 18.0 per nm² at 2.57–3.09 Å, Hf–V 2.0 per nm² at 2.62 Å, Ge–V 4.0 per nm² at 3.04–3.09 Å", "structure": {"cell_A": [[5.374, 0.0, 0.0], [0.0, 9.307, 0.0], [0.0, 0.0, 38.4]], "symbols": "V Ir Ir Ir V Ir Ir Ir V Ir Ir Ir V Ir Ir Ir V Ir Ir Ir V Ir Ir Ir V Ir Ir Ir V Ir Ir Ir V Ir Ir Ir V Ir Ir Ir V Ir Ir Ir V Ir Ir Ir Hf Hf Hf Ge Ge Hf Hf Hf Hf Ge Ge Hf Hf Hf Hf Ge Ge Hf Hf Hf Hf Ge Ge Hf Hf Hf Hf Ge Ge Hf Hf Hf Hf Ge Ge Hf", "substrate_atoms": 48, "positions_from_the_learned_potential_A": [[2.69, 1.55, 6.69], [4.06, 3.86, 6.63], [0.0, 1.59, 6.63], [1.32, 3.86, 6.63], [5.37, 3.1, 8.67], [4.03, 0.77, 8.76], [2.69, 3.11, 8.76], [1.34, 0.77, 8.77], [0.0, 9.31, 11.01], [1.34, 2.32, 10.96], [2.69, 0.0, 10.96], [4.03, 2.33, 10.96], [2.68, 1.55, 13.06], [4.03, 3.88, 13.18], [0.01, 1.55, 13.13], [1.35, 3.88, 13.18], [5.37, 3.09, 15.43], [4.04, 0.83, 15.28], [2.68, 3.13, 15.41], [1.35, 0.79, 15.31], [5.28, 0.01, 17.31], [1.32, 2.26, 17.57], [2.76, 9.26, 17.41], [4.03, 2.28, 17.59], [0.0, 6.2, 6.69], [1.37, 8.51, 6.63], [2.69, 6.24, 6.63], [4.0, 8.51, 6.63], [2.68, 7.76, 8.67], [1.35, 5.43, 8.76], [5.37, 7.76, 8.76], [4.02, 5.43, 8.77], [2.69, 4.65, 11.01], [4.03, 6.98, 10.96], [0.0, 4.66, 10.96], [1.34, 6.98, 10.96], [5.37, 6.19, 13.08], [1.34, 8.52, 13.16], [2.69, 6.2, 13.17], [4.03, 8.53, 13.15], [2.68, 7.74, 15.35], [1.34, 5.43, 15.39], [5.36, 7.75, 15.34], [4.01, 5.44, 15.41], [2.66, 4.65, 17.53], [4.03, 7.0, 17.6], [0.0, 4.64, 17.6], [1.33, 7.02, 17.57], [5.12, 4.67, 31.77], [1.12, 7.74, 31.2], [1.12, 1.6, 31.2], [3.83, 7.0, 31.44], [3.83, 2.34, 31.43], [2.37, 4.68, 30.47], [3.98, 0.02, 29.9], [5.26, 3.23, 29.0], [5.26, 6.12, 29.01], [2.6, 2.33, 29.0], [2.6, 7.02, 29.0], [1.14, 0.02, 28.37], [2.68, 4.68, 27.39], [3.95, 7.88, 26.72], [3.96, 1.47, 26.73], [1.27, 7.0, 26.73], [1.27, 2.35, 26.72], [5.22, 4.67, 26.02], [1.39, 0.02, 25.14], [2.65, 3.22, 24.43], [2.65, 6.12, 24.44], [5.34, 2.35, 24.44], [5.34, 7.0, 24.44], [3.94, 0.02, 23.77], [0.1, 4.67, 22.84], [1.38, 7.87, 22.19], [1.38, 1.47, 22.2], [4.07, 7.03, 22.17], [4.06, 2.32, 22.16], [2.66, 4.68, 21.49], [4.06, 0.02, 20.49], [0.03, 3.15, 19.87], [0.04, 6.18, 19.88], [2.68, 2.49, 19.77], [2.68, 6.87, 19.76], [1.33, 0.03, 19.56]], "relaxed_positions_A": [[2.69, 1.55, 6.69], [4.06, 3.86, 6.63], [0.0, 1.59, 6.63], [1.32, 3.86, 6.63], [5.37, 3.1, 8.67], [4.03, 0.77, 8.76], [2.69, 3.11, 8.76], [1.34, 0.77, 8.77], [0.0, 9.31, 11.01], [1.34, 2.32, 10.96], [2.69, 0.0, 10.96], [4.03, 2.33, 10.96], [2.68, 1.56, 13.07], [4.03, 3.88, 13.18], [0.01, 1.56, 13.13], [1.34, 3.88, 13.18], [5.37, 3.09, 15.46], [4.05, 0.82, 15.27], [2.69, 3.14, 15.41], [1.34, 0.78, 15.32], [5.26, 0.01, 17.36], [1.33, 2.29, 17.55], [2.76, 9.29, 17.42], [4.02, 2.28, 17.59], [0.0, 6.2, 6.69], [1.37, 8.51, 6.63], [2.69, 6.24, 6.63], [4.0, 8.51, 6.63], [2.68, 7.76, 8.67], [1.35, 5.43, 8.76], [5.37, 7.76, 8.76], [4.02, 5.43, 8.77], [2.69, 4.65, 11.01], [4.03, 6.98, 10.96], [0.0, 4.66, 10.96], [1.34, 6.98, 10.96], [5.37, 6.2, 13.1], [1.35, 8.52, 13.16], [2.69, 6.2, 13.16], [4.03, 8.53, 13.14], [2.68, 7.75, 15.37], [1.35, 5.42, 15.38], [5.37, 7.76, 15.34], [4.01, 5.43, 15.4], [2.67, 4.66, 17.59], [4.03, 7.02, 17.58], [0.0, 4.66, 17.59], [1.33, 7.02, 17.53], [5.13, 4.7, 31.78], [1.13, 7.76, 31.21], [1.13, 1.62, 31.21], [3.84, 7.02, 31.45], [3.84, 2.36, 31.44], [2.38, 4.7, 30.48], [3.99, 0.04, 29.9], [5.27, 3.25, 29.01], [5.27, 6.14, 29.01], [2.61, 2.35, 29.0], [2.61, 7.04, 29.0], [1.15, 0.04, 28.37], [2.69, 4.7, 27.39], [3.96, 7.9, 26.73], [3.97, 1.49, 26.74], [1.28, 7.02, 26.73], [1.28, 2.37, 26.73], [5.23, 4.7, 26.02], [1.4, 0.04, 25.15], [2.66, 3.25, 24.44], [2.66, 6.14, 24.45], [5.35, 2.37, 24.45], [5.35, 7.02, 24.44], [3.94, 0.04, 23.77], [0.08, 4.7, 22.84], [1.38, 7.88, 22.19], [1.38, 1.51, 22.2], [4.06, 7.05, 22.17], [4.06, 2.34, 22.15], [2.64, 4.69, 21.52], [4.04, 0.03, 20.46], [0.01, 3.17, 19.82], [0.01, 6.22, 19.85], [2.65, 2.53, 19.76], [2.65, 6.87, 19.74], [1.32, 0.04, 19.55]], "largest_force_eV_per_A": 0.036}, "run_times": ["structure search with the learned potential PET-MAD and D3 (84 atoms): 206 s on 16 vCPUs (Intel Xeon).", "r²SCAN+rVV10 relaxation of a slab in our DFT code, 7 runs (36 to 84 atoms): 57 to 243 s each on 16 vCPUs (AMD EPYC, Intel Xeon).", "r²SCAN+rVV10 single point of a slab in our DFT code, 7 runs (36 to 84 atoms): 39 to 271 s each on 16 vCPUs (AMD EPYC, Intel Xeon)."]}